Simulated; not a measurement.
{"formula": "Li3Co9O16", "space_group": "P1", "property": "magnetic ground state among collinear orders", "method": {"name": "r²SCAN+U (U = 2.3 eV on Co)", "program": "dft", "known_error": "On oxides and halides with a U in our tests, it told rightly whether a magnet has a net moment or is an antiferromagnet in 158 of 184, missed measured ordered moments by 0.3 μB on average, and gave an order to 10 of 11 that really have none. Its competing phases and elements may have used any of our builds. Put on one zero, their energies agreed within 0.13 meV per atom in nine of ten, but about one magnetic run in fifty ended in another state."}, "notes": ["The moments are spins alone, and a site's is that within a sphere whose radius is about 0.4 of its atom's shortest bond.", "A label such as Co7 counts that element's sites, in the structure's order.", "The crystal's structure is within 0.1 Å of space group P2.", "In our tests on oxides, the gap in r²SCAN with a U missed measured ones by 0.5 eV on average, and was about as often too wide as too narrow.", "With a U, an order of the d orbitals can distort a crystal far more than it really does."], "caution": "Some of these results are doubtful; see the notes after them.", "values": {"magnetic_order": "ferrimagnetic", "kind_of_order_is_decided_in_this_method": false, "net_moment_μB_per_formula_unit": 4.0, "magnetisation_T": 0.18, "site_moments_μB": {"Co7": 2.43, "Co6": 1.07, "Co5": -1.01, "Co4": 1.06, "O14": 0.05, "O8": -0.06, "O16": 0.04, "O6": -0.03, "O13": -0.05}, "list_of_orders": [{"order": "spins opposed in 3/4 of the Co–Co pairs at 2.84 Å, none at 3.33 Å and none at 4.87 Å", "energy_meV_per_magnetic_atom": -5.9}, {"order": "spins opposed in 1/4 of the Co–Co pairs at 2.84 Å, none at 3.33 Å and all at 4.87 Å", "energy_meV_per_magnetic_atom": -5.6}, {"order": "the ground state's order (spins opposed in 3/4 of the Co–Co pairs at 2.84 Å, 1/3 at 3.33 Å and half at 4.87 Å)", "energy_meV_per_magnetic_atom": -5.3}, {"order": "spins opposed in 3/4 of the Co–Co pairs at 2.84 Å, none at 3.33 Å and all at 4.87 Å", "energy_meV_per_magnetic_atom": -4.8}, {"order": "parallel spins", "energy_meV_per_magnetic_atom": 0}]}, "structure": {"cell": {"a": 5.653, "b": 5.677, "c": 7.994, "alpha": 90.03, "beta": 90.04, "gamma": 90.55}, "sites": [["Li", "1a", 0, 0, 0], ["Li", "1a", 0.0043, 0.5001, 0.2586], ["Li", "1a", 0.5006, 0.4999, 0.5098], ["Co", "1a", 0.0023, 0.2537, 0.6315], ["Co", "1a", 0.0024, 0.7464, 0.6316], ["Co", "1a", 0.247, 0.501, 0.881], ["Co", "1a", 0.2487, 0.0011, 0.3793], ["Co", "1a", 0.5011, 0.7497, 0.1313], ["Co", "1a", 0.5024, 0.2511, 0.1311], ["Co", "1a", 0.5044, 0.9993, 0.7552], ["Co", "1a", 0.7533, 0.999, 0.3794], ["Co", "1a", 0.7564, 0.4992, 0.8811], ["O", "1a", 0.0004, 0.2777, 0.8677], ["O", "1a", 0.003, 0.7222, 0.8678], ["O", "1a", 0.0064, 0.7799, 0.3922], ["O", "1a", 0.0086, 0.2203, 0.3919], ["O", "1a", 0.2264, 0.5019, 0.6465], ["O", "1a", 0.2272, 0.0016, 0.6156], ["O", "1a", 0.2803, 0.0018, 0.14], ["O", "1a", 0.2845, 0.5019, 0.1229], ["O", "1a", 0.4931, 0.7766, 0.3646], ["O", "1a", 0.4976, 0.2737, 0.8986], ["O", "1a", 0.5002, 0.2232, 0.3652], ["O", "1a", 0.5067, 0.7256, 0.899], ["O", "1a", 0.7196, 0.9984, 0.1399], ["O", "1a", 0.721, 0.4986, 0.1237], ["O", "1a", 0.7783, 0.4983, 0.6455], ["O", "1a", 0.7786, 0.9983, 0.6149]], "relaxed_in": "r²SCAN+U (U = 2.3 eV on Co)", "starting_structure": "a guess, made by putting other elements into another crystal's structure, and relaxing or resizing it with learned potentials"}, "ground_state": {"method": "r²SCAN+U", "program": "dft", "energy_above_hull_meV_per_atom": 18}, "notes_on_the_results": {"notes": ["By their coarse meshes of k-points, the list's energies can be several meV off.", "The crystal's relaxation began in space group P-4m2 with 28 atoms in the primitive cell, and didn't keep that symmetry.", "The magnetic order is undecided, since the lowest states are too close to rank with confidence. One of them has opposed spins and no net moment, and the values are for another. Spins are opposed in all of the Co5–Co6 pairs at 2.83 Å and in all of the Co4–Co5 pairs at 2.84 Å.", "This is the lowest state found from 41 collinear starts. The list's distances and energies, per magnetic atom, are from rougher runs with fewer k-points, on the structure relaxed from parallel spins. With the two compared states relaxed and with the full k-points, this state lies 6.9 meV per magnetic atom below parallel spins. The order that is lowest in the list ends 0.9 meV per magnetic atom above this one. The gap depends on the order: in r²SCAN+U and on the same k-points, another state, with opposed spins and no net moment, has a gap that is 0.06 eV narrower. The list leaves out further states, from −4.7 up. The atoms that count as magnetic here are 4/9 of the Co.", "The electrons with a U may settle in several states, and this is the lowest that a search found in this cell. The orbitals with a U have less symmetry than the starting structure, and the atoms were free to follow. A run that starts from free atoms' orbitals, with high parallel spins, ends instead in a metal. That lies 231 meV per atom above the lowest state that a search of the orbitals finds, with both on a starting guess that a learned potential had relaxed and DFT hadn't."]}}